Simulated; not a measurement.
{"formula": "NH3", "space_group": "P2_13", "property": "electronic permittivity and Born charges", "method": {"name": "HSE06 perturbation theory, with the ions held, on the structure from r²SCAN+rVV10", "program": "dft", "known_error": "In our tests of HSE06 on 19 crystals without moments, the electronic permittivity was typically 2% from the measured one, and at worst 35% too low, but no tested crystal was molecular or hydrogen-bonded."}, "notes": ["The indices and the reflectance, at normal incidence, hold well below the gap and above the vibrations, and the polarisability is by Clausius and Mossotti's relation.", "Tensors have x along a and y in the plane of a and b, and a Born tensor is that of the atom at its site's listed position, with a row for each direction of the field.", "The structure's stability wasn't tested in HSE06.", "The remaining notes are on the crystal's structure and ground state.", "One of its competing phases is an azide, and r²SCAN makes azides too stable beside N₂. So an azide can seem stable though the real one would release energy by giving off N₂.", "In a crystal of molecules, the gap in r²SCAN+rVV10 was typically 35 to 45% narrower than by G₀W₀ in our tests."], "structure": {"cell": {"a": 4.889}, "sites": [["N", "4a", 0.0338, 0.0338, 0.0338], ["H", "12b", 0.0218, 0.3595, 0.3664]], "relaxed_in": "r²SCAN+rVV10", "starting_structure": "a calculated one from the Materials Project"}, "values": {"electronic_permittivity": 2.23, "refractive_index": 1.49, "principal_refractive_indices": [1.492, 1.492, 1.492], "birefringence": 0.0, "reflectance_below_the_gap": 0.039, "electronic_polarisability_Å3_per_formula_unit": 2.03, "electronic_permittivity_tensor": [[2.23, 0, 0], [0, 2.23, 0], [0, 0, 2.23]], "born_charges_e": [{"site": "N", "mean": -0.88, "tensor": [[-0.88, -0.02, -0.01], [-0.01, -0.88, -0.02], [-0.02, -0.01, -0.88]]}, {"site": "H", "mean": 0.29, "tensor": [[0.19, -0.01, -0.01], [0, 0.26, 0.16], [0.04, 0.08, 0.42]]}]}, "measured": ["Measured on NH3 (P213): refractive index 1.438 (film, at 670 nm, 95 K, two-angle laser interferometry)."], "ground_state": {"method": "r²SCAN+rVV10", "program": "dft", "energy_above_hull_meV_per_atom": 0, "magnetic_order": "none"}, "run_times": {"this_property": ["HSE06 single point (16 atoms, 3×3×3 k-mesh): 6 s on 16 vCPUs (AMD EPYC).", "HSE06 DFPT permittivity and Born charges with their ground state (16 atoms, 3×3×3 k-mesh, 4×4×4 k-mesh for the field's response in a reduced basis, 3×3×3 k-mesh for the exact exchange in that response): 4.0 min on 16 vCPUs (Intel Xeon).", "Together these used 66 vCPU-minutes."]}}